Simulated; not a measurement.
{"series": "Ag adatoms on faces of Ni", "what_changes": "the face", "about": "These values are gathered from the members' own records, and the series may have further members that aren't given here. A pair of members is compared in the methods that have both. The methods disagree on it if two put it in opposite orders, each by more than any stated margin, and it's otherwise too close to tell if one is within that margin. Signs are counted likewise. A percentage is null where the mean size is within the margin. Agreement between methods doesn't show that they're right.", "quantities": [{"quantity": "barrier for hopping, in the easiest direction, in eV", "methods_and_checks": ["Plane-wave PAW in the DFT code. Sites and paths were searched on a learned potential that was corrected to each member's first method, and were converged in every semilocal one, while any hybrid's values are single points. A barrier for hopping is the highest saddle on the lowest route that was found from the adatom's lowest site to a copy of it, less that site's energy. On flat faces, mostly of metals, r²SCAN+rVV10's barriers have a median error of 26% against 87 measurements, which misses our mark of 20%."], "members": [{"member": "Ni(100)", "RPBE": 0.317, "r²SCAN+rVV10": 0.413}, {"member": "Ni(111)", "RPBE": 0.043, "r²SCAN+rVV10": 0.057}], "agreement": {"margin": 0.02, "r²SCAN+rVV10 against RPBE": {"on_each_member's_sign": {"agree": 2, "disagree": 0}, "on_each_pair's_order": {"agree": 1, "disagree": 0}, "mean_difference": 0.055, "mean_absolute_difference_as_percent_of_the_mean_size": 30.6, "mean_absolute_difference_in_changes_between_members_as_percent_of_their_mean_size": 29.9}}}, {"quantity": "adsorption energy, in eV", "methods_and_checks": ["Plane-wave PAW in the DFT code. Sites and paths were searched on a learned potential that was corrected to each member's first method, and were converged in every semilocal one, while any hybrid's values are single points. An adsorption energy is from the clean slab and the free atom, and is negative where the atom binds. Against 26 measured adsorption energies of metal atoms, nearly all on metals, r²SCAN+rVV10's median error is 26% (0.53 eV; always guessing the measured median gives 15%), and it binds too strongly in 21. That misses our mark of 10%."], "members": [{"member": "Ni(100)", "RPBE": -2.133, "r²SCAN+rVV10": -3.096}, {"member": "Ni(111)", "RPBE": -1.971, "r²SCAN+rVV10": -2.819}], "agreement": {"margin": 0.02, "r²SCAN+rVV10 against RPBE": {"on_each_member's_sign": {"agree": 2, "disagree": 0}, "on_each_pair's_order": {"agree": 1, "disagree": 0}, "mean_difference": -0.905, "mean_absolute_difference_as_percent_of_the_mean_size": 44.1, "mean_absolute_difference_in_changes_between_members_as_percent_of_their_mean_size": 71.0}}}]}